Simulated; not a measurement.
{"film": "amorphous In–Ga–Zn oxide (In:Ga:Zn = 2:3:1)", "defect": "one H in an oxygen vacancy", "method": "Plane-wave PAW DFT in VASP 6.6.1, with the potentials In_d, Ga_d_GW, Zn, O and H, at 450 eV, in a periodic amorphous cell of about 72 metal atoms, made self-consistent at the one k-point (¼, ¼, ¼). Each run begins with a rough one in PBEsol, which in a charged cell gives a BRMIX warning, as it starts from neutral atoms. Every run is a single point at a structure that r²SCAN relaxed in our DFT code, in a cell that a learned potential had quenched. A defect's structure is a minimum from a search about one site. It needn't be the lowest there, nor its charge the stable one. The cell has one defect for about 100 O, and a uniform background cancels any charge. Its O are matched to the perfect film's by the least movement, which also names any vacant site, and a distance from the defect is from the nearest of that site and its H. r²SCAN and LAK are meta-GGAs, and HSE06 is a screened hybrid. A hyperfine coupling, as ESR or ENDOR sees it, is between the cell's one unpaired electron and a nucleus, with the atoms at rest, scalar relativity and no spin–orbit coupling. It has an isotropic (Fermi contact) part and a dipolar one, and its principal values include both. The core's polarisation is included for O, and left out for the metals. The nuclear g-factors are 5.586 for ¹H, −0.758 for ¹⁷O, 1.231 for ¹¹⁵In, 1.344 for ⁶⁹Ga and 0.350 for ⁶⁷Zn, from PySCF's table. An atom's spin is that within its own sphere, so the atoms' spins add up to less than one, and H's small sphere holds only about 37% of a neutral H atom's. The spread is the share of the atoms over which the spin lies, by the participation ratio of their spins' sizes. The pattern's standard deviation is that in field of all the ESR lines together, resolved splittings included, from the couplings of all the cell's In, Ga and H, taken as those isotopes, over all directions, at a g of 2 and in a much greater field. It isn't one line's width, and where one nucleus gives most of it, ESR may see separate lines. In, Ga and Zn count as bonded to O within 2.65, 2.35 and 2.5 Å, and to H within 2.45, 2.2 and 2.25, and H to O within 1.3.", "film's_making": "The film is modelled by 8 cubic, periodic and stoichiometric cells of 174 atoms, with no surface and no hydrogen of their own. A learned potential cooled each from a melt, at 10 K/ps from 1,900 to 700 K, at no pressure. r²SCAN relaxed the cells to zero pressure, though a cube keeps a shear stress of about 1 GPa, and aged them: it put a vacancy (neutral, and +2) or a proton at each O, or a hydride beside each metal atom, relaxed, undid that and relaxed again, and kept any form that was over 0.04 eV lower with no O–O or metal–metal bond. A wider search can still find lower ones. A sputtered or ALD film isn't made so, and its structure may differ.", "known_errors": "Such a form is almost never the stable one, and many sites have none. Of about 2,100, 99% lay over the mean of the two neighbouring charges in HSE06, and a neutral H atom by 1.7 to 3.2 eV. In eight small radicals in r²SCAN, each element's largest principal values were on average within 3% of those of PySCF with all electrons. In another, whose spin lies in a p orbital of O, r²SCAN's isotropic part there was 50% too large, and HSE06's 4%. At a Zn with spin in its d shell, the core's term that is left out can exceed the isotropic coupling. In six defects' cells in r²SCAN, four k-points moved the largest isotropic coupling by at most 3%, though in three the gap closed, so a larger cell, which wasn't tried, might not hold the electron so. LAK's and HSE06's values are at r²SCAN's structure, and would differ at their own. No second code has repeated a film.", "lab_check": "Against the largest principal values at ten nuclei, of interstitial Zn in ZnSe, H in CaF₂, muonium in MgO and the radicals ZnH, GaO and InO, HSE06's median miss was 5%, with eight within 30%, which passes our bars of 15% and three quarters. r²SCAN's was 5%, and LAK's 6%. But the only Ga and In among them, in GaO and InO, were 46 and 68% too small in HSE06, 30 and 44% in r²SCAN, and 10 and 12% in LAK. We found no measured coupling of a vacancy, or in a film.", "series": "Hyperfine couplings: single H atoms in oxygen vacancies in amorphous In–Ga–Zn oxide (In:Ga:Zn = 2:3:1)", "cell": {"name": "cell 6, site 116", "atoms_with_no_defect": "In24 Ga36 Zn12 O102", "side_Å": 13.13, "film's_density_g/cm³": 5.81}, "charge": "0", "hydrogen_is": "H on metal", "metals_about_the_vacant_site_in_the_perfect_film": "Ga2Zn", "atoms_within_4_Å_of_the_defect_or_described_below,_by_their_numbers_in_this_cell,_xyz_in_Å": "the vacant site: 0.38 0.42 2.24; H 173: 0.00 0.00 0.00; Ga 52: 1.43 -0.46 -0.30; Ga 43: -0.52 -0.83 2.77; Zn 63: -0.07 2.92 2.86; O 134: 0.52 1.79 -1.88; O 156: -2.69 -0.62 0.15; O 154: 1.60 -2.27 0.37; O 102: 2.73 0.83 0.26; O 77: -2.32 -0.31 3.00; O 167: 0.24 -1.72 4.22; O 89: 1.67 -1.51 -2.03; O 90: 0.44 3.19 1.00; O 166: -1.23 -2.31 1.89; O 131: -0.92 -2.73 -1.38; O 126: 3.02 -1.34 2.72; O 95: 0.99 2.71 4.49; O 87: -1.79 2.46 3.78; Zn 71: -0.31 -1.73 -2.87; Zn 62: 2.40 2.69 0.72; Ga 30: 2.11 -1.78 4.19; In 12: -0.59 3.24 -1.02; Zn 69: -3.27 0.94 -0.63; Zn 70: -2.74 -1.92 -1.20; In 15: -0.21 -3.54 0.63; O 98: 3.59 1.13 3.91; O 99: -2.45 2.27 -1.60; Ga 41: -3.05 -1.50 1.71; Zn 67: -0.63 2.14 5.52; Ga 48: -3.17 1.15 3.66; In 18: 2.27 1.39 5.51; Ga 37: 0.71 1.44 -3.64; In 20: 0.05 -3.81 4.79; In 0: 0.49 -1.05 -6.16", "electrons": "one more than O²⁻, OH⁻, H⁻ and H₂ need", "spin's_spread": {"r²SCAN": 0.02, "LAK": 0.021, "HSE06": 0.018}, "atom_with_the_most_spin_in_its_sphere": {"r²SCAN": "Ga 43", "LAK": "Ga 43", "HSE06": "Ga 43"}, "nuclei,_which_are_any_H_and_the_atoms_with_the_most_spin_or_contact_density": [{"nucleus": "¹H of atom 173", "neighbours_(and_how_many_O_each_metal_has)": "Ga at 1.54 Å (3 O); nearest O at 2.64 and 2.77 Å", "spin_in_s,_p_and_d": {"r²SCAN": "0.009 0.001 0.000", "LAK": "0.010 0.001 0.000", "HSE06": "0.007 0.001 0.000"}, "isotropic_coupling_MHz": {"r²SCAN": 36.8, "LAK": 41.1, "HSE06": 29.1}, "principal_values_MHz": {"r²SCAN": [33.1, 34.2, 43.1], "LAK": [37.5, 38.6, 47.3], "HSE06": [25.2, 26.3, 35.9]}}, {"nucleus": "⁶⁹Ga of atom 43", "neighbours": "O at 1.86, 1.86 and 1.88 Å; nearest metal Ga at 2.82 Å", "from_the_defect_Å": 1.63, "in_the_perfect_film": "O at 1.82, 1.83, 1.83 and 1.84 Å; nearest metal Ga at 2.76 Å", "moved_from_there_Å": 0.23, "spin_in_s,_p_and_d": {"r²SCAN": "0.173 0.135 -0.001", "LAK": "0.177 0.131 -0.003", "HSE06": "0.180 0.136 0.002"}, "isotropic_coupling_MHz": {"r²SCAN": 3389, "LAK": 3523, "HSE06": 3479}, "principal_values_MHz": {"r²SCAN": [3308, 3309, 3550], "LAK": [3438, 3441, 3691], "HSE06": [3395, 3396, 3645]}}, {"nucleus": "¹⁷O of atom 167", "neighbours_(and_how_many_O_each_metal_has)": "Ga at 1.86 Å (3 O), Ga at 1.87 Å (4 O), In at 2.18 Å (5 O)", "from_the_defect_Å": 2.92, "in_the_perfect_film": "Ga at 1.82 Å (4 O), Ga at 1.87 Å (4 O), In at 2.18 Å (5 O)", "moved_from_there_Å": 0.04, "spin_in_s,_p_and_d": {"r²SCAN": "0.009 0.053 0.000", "LAK": "0.009 0.058 0.000", "HSE06": "0.010 0.051 0.000"}, "isotropic_coupling_MHz": {"r²SCAN": -84, "LAK": -84, "HSE06": -85}, "principal_values_MHz": {"r²SCAN": [-73, -74, -106], "LAK": [-73, -74, -106], "HSE06": [-74, -75, -107]}}, {"nucleus": "¹⁷O of atom 77", "neighbours_(and_how_many_O_each_metal_has)": "Ga at 1.82 Å (4 O), Ga at 1.88 Å (3 O), Ga at 1.90 Å (5 O)", "from_the_defect_Å": 2.89, "in_the_perfect_film": "Ga at 1.82 Å (4 O), Ga at 1.83 Å (4 O), Ga at 1.91 Å (5 O)", "moved_from_there_Å": 0.14, "spin_in_s,_p_and_d": {"r²SCAN": "0.007 0.051 0.000", "LAK": "0.007 0.056 0.000", "HSE06": "0.008 0.050 0.000"}, "isotropic_coupling_MHz": {"r²SCAN": -66.9, "LAK": -68.5, "HSE06": -67.0}, "principal_values_MHz": {"r²SCAN": [-55.9, -56.4, -88.3], "LAK": [-57.7, -58.0, -89.8], "HSE06": [-56.0, -56.6, -88.3]}}, {"nucleus": "⁶⁹Ga of atom 52", "neighbours": "O at 1.92, 1.93 and 2.04 Å; H at 1.54 Å; nearest metal Ga at 3.15 Å", "from_the_defect_Å": 1.54, "in_the_perfect_film": "O at 1.82, 1.83, 1.84 and 1.97 Å; nearest metal In at 2.95 Å", "moved_from_there_Å": 1.72, "spin_in_s,_p_and_d": {"r²SCAN": "0.006 0.007 0.001", "LAK": "0.007 0.007 0.002", "HSE06": "0.006 0.006 0.001"}, "isotropic_coupling_MHz": {"r²SCAN": 125, "LAK": 143, "HSE06": 116}, "principal_values_MHz": {"r²SCAN": [119, 120, 136], "LAK": [136, 137, 155], "HSE06": [111, 111, 126]}}, {"nucleus": "¹¹⁵In of atom 20", "neighbours": "O at 2.11, 2.13, 2.14, 2.18 and 2.23 Å; nearest metal Ga at 2.95 Å", "from_the_defect_Å": 4.95, "in_the_perfect_film": "O at 2.11, 2.13, 2.13, 2.18 and 2.19 Å; nearest metal Ga at 2.95 Å", "moved_from_there_Å": 0.07, "spin_in_s,_p_and_d": {"r²SCAN": "0.009 0.004 0.001", "LAK": "0.009 0.004 0.001", "HSE06": "0.009 0.004 0.001"}, "isotropic_coupling_MHz": {"r²SCAN": 296, "LAK": 247, "HSE06": 251}, "principal_values_MHz": {"r²SCAN": [291, 292, 306], "LAK": [242, 242, 257], "HSE06": [246, 246, 260]}}, {"nucleus": "¹¹⁵In of atom 0", "neighbours": "O at 1.99, 2.09, 2.13, 2.32 and 2.36 Å; nearest metal Zn at 3.10 Å", "from_the_defect_Å": 4.96, "in_the_perfect_film": "O at 1.98, 2.10, 2.11, 2.28 and 2.47 Å; nearest metal Zn at 3.08 Å", "moved_from_there_Å": 0.04, "spin_in_s,_p_and_d": {"r²SCAN": "0.001 0.000 0.000", "LAK": "0.001 0.000 0.000", "HSE06": "0.001 0.000 0.000"}, "isotropic_coupling_MHz": {"r²SCAN": 27.5, "LAK": 18.1, "HSE06": 19.4}, "principal_values_MHz": {"r²SCAN": [27.2, 27.5, 27.8], "LAK": [17.8, 18.2, 18.5], "HSE06": [19.1, 19.3, 19.7]}}], "ESR_pattern's_standard_deviation_mT": {"whole": {"r²SCAN": 139.0, "LAK": 143.3, "HSE06": 141.5}, "without_the_nucleus_that_adds_most": {"r²SCAN": 31.4, "LAK": 26.4, "HSE06": 26.5}}, "run_times": ["r²SCAN single point with spin, and hyperfine couplings, in VASP (174 atoms): 1,711 s on 16 vCPUs (Intel Xeon).", "LAK single point with spin, and hyperfine couplings, in VASP (174 atoms): 2,587 s on 16 vCPUs (AMD EPYC).", "HSE06 single point with spin, and hyperfine couplings, in VASP (174 atoms): 3,629 s on 32 vCPUs (Intel Xeon)."]}